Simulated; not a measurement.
{"formula": "Zr5TiNi6", "space_group": "C2/m", "property": "electric field gradients and quadrupole couplings", "method": {"name": "r²SCAN", "program": "our DFT code", "known_error": "In our tests on 74 crystals, 83 quadrupole couplings of various elements lay typically 10% from the measured ones, and within 25% four times in five, though small ones can be far off."}, "notes": ["The gradients are for atoms at rest. Vzz is the tensor's principal value of largest size. A coupling is the size of eQVzz/h, for the isotope's tabulated quadrupole moment Q (Stone, IAEA, INDC(NDS)-0833, 2021). A site's number counts its element's sites in the structure's order."], "caution": "Some of these results are doubtful; see the notes after them.", "structure": {"cell": {"a": 14.507, "b": 4.035, "c": 6.726, "beta": 102.1}, "sites": [["Zr", "2a", 0, 0, 0], ["Zr", "4i", 0.3241, 0, 0.9148], ["Zr", "4i", 0.3272, 0, 0.4205], ["Ti", "2c", 0, 0, 0.5], ["Ni", "4i", 0.1328, 0, 0.325], ["Ni", "4i", 0.1352, 0, 0.8004], ["Ni", "4i", 0.499, 0, 0.2785]], "relaxed_in": "r²SCAN", "starting_structure": "a calculated one from the Alexandria database"}, "values": {"sites": {"Zr1": {"Vzz_1e21_V_per_m2": -5.64, "asymmetry": 0.28, "isotope": "91Zr", "quadrupole_coupling_size_MHz": 24.0, "highest_NQR_line_MHz": 7.09}, "Zr2": {"Vzz_1e21_V_per_m2": 2.07, "asymmetry": 0.28, "isotope": "91Zr", "quadrupole_coupling_size_MHz": 8.83, "highest_NQR_line_MHz": 2.61}, "Zr3": {"Vzz_1e21_V_per_m2": 2.59, "asymmetry": 0.09, "isotope": "91Zr", "quadrupole_coupling_size_MHz": 11.0, "highest_NQR_line_MHz": 3.3}, "Ti": {"Vzz_1e21_V_per_m2": -0.75, "asymmetry": 0.67, "Vzz_axis": "at 60° to its shortest bond (to Ni)", "isotope": "49Ti", "quadrupole_coupling_size_MHz": 4.46, "highest_NQR_line_MHz": 0.91}, "Ni1": {"Vzz_1e21_V_per_m2": 2.64, "asymmetry": 0.87, "isotope": "61Ni", "quadrupole_coupling_size_MHz": 10.4, "highest_NQR_line_MHz": 5.8}, "Ni2": {"Vzz_1e21_V_per_m2": -1.62, "asymmetry": 0.62, "isotope": "61Ni", "quadrupole_coupling_size_MHz": 6.36, "highest_NQR_line_MHz": 3.38}, "Ni3": {"Vzz_1e21_V_per_m2": -4.25, "asymmetry": 0.31, "isotope": "61Ni", "quadrupole_coupling_size_MHz": 16.6, "highest_NQR_line_MHz": 8.46}}}, "ground_state": {"method": "r²SCAN", "program": "our DFT code", "energy_above_hull_meV_per_atom": 43, "magnetic_order": "none"}, "notes_on_the_results": {"notes": ["The gradient at Ni1, Ni2 and Ni3 is less sure than the known error says. In our repeats of gradients over 0.3 × 10²¹ V/m² that passed our other checks, our DFT code's and VASP's sizes differed by over a quarter at 17 of 48 sites of Ni and 12 of 44 of Ir, against 4% of all others.", "At Zr1, Zr2, Zr3, Ni1, Ni2 and Ni3, a coarser mesh of k-points may change the gradient by up to a quarter, or by 0.04 × 10²¹ V/m² where it is small.", "Where the asymmetry is near 1, Vzz's sign and axis say little.", "The remaining notes are on the crystal's structure and ground state.", "The crystal's relaxation began in space group Immm with 12 atoms in the primitive cell, and didn't keep that symmetry."]}, "run_times": {"this_property": ["Our DFT code, r²SCAN single point with electric field gradients, 2 runs (12 atoms): 3.4 min (1,024 k-points) and 5.2 min (540 k-points) on 4 vCPUs (Intel Xeon)."]}}